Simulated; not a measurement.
{"formula": "Co3Sn2S2", "space_group": "R-3m", "property": "sound speeds, the Debye temperature, and rough estimates of the thermal conductivity", "method": {"name": "Christoffel's equation for sound, starting from the crystal as relaxed in optB86b-vdW", "program": "VASP 6.6.1", "run_in": "optB86b-vdW", "by_quantity": ["Debye temperature, longitudinal speed of sound, transverse speed of sound: optB86b-vdW, from the elastic constants"], "in_general": "The elastic constants, from strained cells in the ground state's own method, give the speeds and the Debye temperature. Cahill's model gives the conductivity of a glass, and Slack's formula a rough one for the crystal, with no scattering calculated and the anharmonicity guessed from Poisson's ratio. In our test on 51 measured crystals, with r²SCAN's elastic constants, Slack's was typically off by a factor of 2.6, either way. The ground state's own program gives the stresses. Our own scripts fit the elastic constants to them, and apply the published formulas.", "caveats": ["The ground state's runs didn't search the filling of the open d or f shell, so a state of lower energy, perhaps with a gap, may have been missed."]}, "structure": {"cell": {"a": 5.345, "c": 13.068}, "sites": [["Co", "9d", 0.5, 0, 0.5], ["Sn", "3a", 0, 0, 0], ["Sn", "3b", 0, 0, 0.5], ["S", "6c", 0, 0, 0.2817]], "relaxed_in": "optB86b-vdW", "starting_structure": "a measured one from the Crystallography Open Database"}, "values": {"longitudinal_sound_speed_of_a_polycrystal_in_km/s": 5.13, "shear_sound_speed_of_a_polycrystal_in_km/s": 2.89, "Debye_mean_of_the_sound_speeds_in_km/s": 3.2, "highest_sound_speed_in_any_direction_in_km/s": 5.47, "lowest_sound_speed_in_any_direction_in_km/s": 2.58, "acoustic_impedance_of_a_polycrystal_in_MRayl": 37.8, "Debye_temperature_from_the_elastic_constants_in_K": 384, "least_lattice_thermal_conductivity_at_300_K_by_Cahill's_model_in_W/(m_K)": 0.88, "lattice_thermal_conductivity_at_300_K_by_Slack's_formula_in_W/(m_K)": null}, "notes_on_the_results": {"notes": ["Sound, from the elastic constants by VASP's optB86b-vdW: in a polycrystal 5.13 km/s lengthwise and 2.89 in shear, from a bulk modulus of 112 GPa, a shear modulus of 61.6 GPa and a density of 7.37 g/cm³. Its acoustic impedance is 37.8 MRayl.", "The three waves' speeds in km/s are 5.01, 3.10 and 2.58 along a; 5.47, 3.01 and 3.01 along c. Over all directions they range from 2.58 to 5.47.", "Debye temperature: 384 K, from a mean speed of 3.20 km/s, which is over the single crystal's directions and weights the slowest waves most.", "Cahill's model gives 0.88 W/(m K) at 300 K for the conductivity that its lattice would have as a glass, which is roughly the least that it could have.", "In optB86b-vdW it is a metal, whose electrons carry and scatter heat, so Slack's estimate is left out."]}, "run_times": {"this_calculation": ["The learned potential PET-OMat, finite-difference Hessian to precondition DFT's relaxation, 5 runs (7 atoms): 12 to 14 s each on 4 vCPUs (AMD EPYC), summing to 64 s.", "VASP, optB86b-vdW relaxation in a fixed cell for the elastic constants, 5 runs (7 atoms, 13×13×13 k-mesh, spin-polarised): from 8.7 min (2 steps) to 3.2 h (3 steps) on 16 vCPUs, summing to 7.0 h.", "Together these used 112 vCPU-hours."]}}